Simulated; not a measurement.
{"formula": "C13H13NO", "space_group": "P-1", "property": "band gap", "method": {"name": "HSE06, without phonons or spin–orbit coupling, but for the values that name the coupling", "program": "dft", "known_error": "In our tests on crystals of molecules or rare-gas atoms, HSE06's gap was 2 to 4.6 eV narrower than our G₀W₀'s and 3.8 narrower than one measured band gap, though 0.3 above one edge of absorption."}, "notes": ["Coordinates of k are in the reciprocal axes of the conventional cell."], "structure": {"cell": {"a": 5.473, "b": 7.664, "c": 11.616, "alpha": 92, "beta": 92.27, "gamma": 90.78}, "sites": [["C", "2i", 0.0347, 0.2599, 0.4495], ["C", "2i", 0.0809, 0.7264, 0.787], ["C", "2i", 0.1283, 0.3595, 0.261], ["C", "2i", 0.1707, 0.8275, 0.5987], ["C", "2i", 0.1846, 0.3523, 0.3781], ["C", "2i", 0.2295, 0.8218, 0.7162], ["C", "2i", 0.2232, 0.8729, 0.1651], ["C", "2i", 0.2644, 0.8528, 0.2826], ["C", "2i", 0.33, 0.8245, 0.9583], ["C", "2i", 0.3721, 0.7946, 0.0843], ["C", "2i", 0.388, 0.3264, 0.7584], ["C", "2i", 0.4327, 0.3071, 0.8765], ["C", "2i", 0.4603, 0.753, 0.3202], ["H", "2i", -0.0116, 0.7024, 0.9532], ["H", "2i", 0.0772, 0.2563, 0.5412], ["H", "2i", 0.0727, 0.9527, 0.1352], ["H", "2i", 0.1472, 0.9177, 0.3432], ["H", "2i", 0.2436, 0.4342, 0.2061], ["H", "2i", 0.2268, 0.4975, 0.9291], ["H", "2i", 0.2873, 0.9036, 0.5454], ["H", "2i", 0.2332, 0.4027, 0.7294], ["H", "2i", 0.2801, 0.9613, 0.9462], ["H", "2i", 0.3469, 0.4206, 0.4136], ["H", "2i", 0.3905, 0.892, 0.7507], ["H", "2i", 0.4989, 0.8028, 0.9134], ["H", "2i", 0.4964, 0.7375, 0.4117], ["O", "2i", 0.2867, 0.3813, 0.9558], ["N", "2i", 0.1407, 0.7066, 0.9052]], "relaxed_in": "r²SCAN+rVV10", "starting_structure": "a measured one from the Crystallography Open Database"}, "values": {"band_gap_eV": 4.5, "gap_type": "indirect, but nearly direct", "valence_top_at": "zone-boundary point k = (0, 0, 0.5)", "conduction_bottom_at": "zone-boundary point k = (0.5, 0, −0.5)", "least_direct_gap_eV": 4.51, "least_direct_gap_at": "zone-boundary point k = (0.5, 0, −0.5)", "band_gap_with_spin_orbit_eV": 4.5}, "ground_state": {"method": "r²SCAN+rVV10", "program": "dft", "energy_above_hull_meV_per_atom": 158, "band_gap_eV": 3.69, "magnetic_order": "none"}, "notes_on_the_results": {"notes": ["Spin–orbit coupling doesn't change the gap in r²SCAN on this structure, and so is taken not to change HSE06's.", "The remaining notes are on the crystal's structure and ground state.", "Its volume ends 7% smaller than in the measured structure from which it began. The calculation leaves out thermal and zero-point expansion."]}, "run_times": {"this_property": ["HSE06 single point with band energies (56 atoms, 12 k-points, bands at 6 k-points): 27 s on 16 vCPUs (AMD EPYC).", "r²SCAN single point, 2 runs (56 atoms): 7 s (20 k-points) and 13 s (84 k-points) on 16 vCPUs (AMD EPYC).", "r²SCAN single point with band energies, 2 runs (56 atoms, 20 k-points): 14 s (bands at 45 k-points) and 22 s (bands at 110 k-points) on 16 vCPUs (AMD EPYC).", "r²SCAN+SOC single point with band energies (56 atoms, 20 k-points, with a search for the band edges over many further k-points): 23 s on 16 vCPUs (AMD EPYC).", "Together these used 28 vCPU-minutes.", "Of these, the runs added for a study of the band edges with spin–orbit coupling (methods run: r²SCAN, r²SCAN+SOC) used 21 vCPU-minutes.", "A calculation may also rest on runs that weren't added for it."]}}